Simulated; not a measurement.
{"formula": "YbRh6As4", "space_group": "P-6m2", "property": "Raman spectrum", "method": {"name": "harmonic modes at Γ, from force constants by displacements in r²SCAN", "program": "The DFT code, with our own scripts for the modes and their symmetries", "known_error": "In our tests on 8 metals, half of 23 measured Raman lines were met within 2.1%, but three were 13 to 15% off."}, "notes": ["Only a few kinds of bond are examined in naming a mode's motion, so it may also stretch others.", "The lines' areas aren't calculated.", "Scattering by magnons is left out.", "The k-points can move a metal's low modes far: in our tests a denser mesh raised one by half in one metal, and made a large imaginary one real in another.", "The values leave out spin–orbit coupling.", "The remaining notes are on the crystal's structure and ground state.", "r²SCAN binds trivalent Yb too weakly, by about 0.6 eV for each Yb atom beyond its usual error, and divalent YbCl₂ by 0.4, in our tests against measurement. It also puts Yb's filled 4f levels too high, which narrows the gap of a compound of divalent Yb or closes it."], "caution": "Some of these results are doubtful; see the notes after them.", "values": {"lines_allowed_by_symmetry": 13, "strongest_line_cm-1": null, "strongest_line_percent_of_area": null, "strongest_line_efficiency_1e-9_per_cm_per_sr": null, "total_efficiency_1e-9_per_cm_per_sr": null, "lines": [{"frequency_cm-1": 81, "symmetry": "E′", "kinetic_energy_and_motion": "Yb 77%, Rh 19%"}, {"frequency_cm-1": 90, "symmetry": "E″", "kinetic_energy_and_motion": "Rh 89%"}, {"frequency_cm-1": 113, "symmetry": "E′", "kinetic_energy_and_motion": "Rh 74%, As 25%"}, {"frequency_cm-1": 140, "symmetry": "E″", "kinetic_energy_and_motion": "Rh 98%"}, {"frequency_cm-1": 152, "symmetry": "E′", "kinetic_energy_and_motion": "Rh 57%, As 39%"}, {"frequency_cm-1": 159, "symmetry": "E′", "kinetic_energy_and_motion": "Rh 87%"}, {"frequency_cm-1": 174, "symmetry": "E″", "kinetic_energy_and_motion": "As 87%; stretches Rh–As"}, {"frequency_cm-1": 184, "symmetry": "A1′", "kinetic_energy_and_motion": "Rh 96%"}, {"frequency_cm-1": 203, "symmetry": "A1′", "kinetic_energy_and_motion": "Rh 97%"}, {"frequency_cm-1": 212, "symmetry": "E′", "kinetic_energy_and_motion": "As 70%, Rh 29%; stretches Rh–As"}, {"frequency_cm-1": 222, "symmetry": "E′", "kinetic_energy_and_motion": "Rh 66%, As 33%; stretches Rh–As"}, {"frequency_cm-1": 228, "symmetry": "A1′", "kinetic_energy_and_motion": "As 93%"}, {"frequency_cm-1": 268, "symmetry": "E′", "kinetic_energy_and_motion": "As 88%; stretches Rh–As"}], "optical_modes_by_where_symmetry_allows_them": {"Raman": "3A1′ + 3E″", "infrared": "4A2″", "Raman and infrared": "7E′", "neither Raman nor infrared": "3A2′"}}, "structure": {"cell": {"a": 7.221, "c": 3.773}, "sites": [["Yb", "1a", 0, 0, 0], ["Rh", "3j", 0.5344, 0.4656, 0], ["Rh", "3k", 0.1992, 0.8008, 0.5], ["As", "1c", "1/3", "2/3", 0], ["As", "3k", 0.8122, 0.1878, 0.5]], "relaxed_in": "r²SCAN", "starting_structure": "a measured one from the Crystallography Open Database"}, "ground_state": {"method": "r²SCAN", "program": "dft", "energy_above_hull_meV_per_atom": 0, "magnetic_order": "ferromagnetic", "kind_of_order_is_decided_in_this_method": false}, "notes_on_the_results": {"notes": ["In r²SCAN the crystal has no gap, so any laser would be in resonance.", "Its stability wasn't tested further by a spectrum from frozen waves.", "The remaining notes are on the crystal's structure and ground state.", "The magnetic order is undecided, since the lowest states are too close to rank with confidence. DFT often gives a metal weak moments that the real one lacks, so this one's may not be real.", "Spin–orbit coupling takes the ground state's density of states at the Fermi level from 0.74 to 1.11 per eV per atom. So large a change may come from a sharp peak, and is then unreliable."]}, "run_times": {"this_property": ["r²SCAN finite-difference Γ-point phonons with their ground state (11 atoms, 637 k-points, spin-polarised): 40 min on 16 vCPUs (Intel Xeon)."]}}